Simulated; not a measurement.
{"material": "GaN with Yb on 16.7% of the cation sites, stress-free", "wanted": "its permittivity, stiffness and piezoelectric constants", "series": ["GaN with 8 X on cation sites, in a cell of 48 formula units, stress-free: the element X changes", "GaN with n Yb on cation sites, in a cell of 48 formula units, stress-free: the number n changes"], "method": "Plane-wave PAW DFT in our DFT code, at 0 K, in a neutral periodic cell of 48 formula units, Ga40Yb8N48, with a smooth cutoff centred at 570 eV (510 in HSE06). Structures were searched with the learned potential PET-MAD, and relaxed on the forces of r²SCAN+rVV10. The cations are in one fixed quasi-random arrangement. The cell's a and c are relaxed, and it keeps its hexagonal shape. The 4f shell of Yb is held in the core. Values in r²SCAN, PBEsol, LDA and HSE06 are each relaxed again in that functional, on its own lattice. Gaps are between the last filled and the first empty level on four k-points that include Γ, after a search for lower electronic states. Optical permittivities and Born charges are by perturbation theory, on k-points that our DFT code refines. The ions' harmonic response, the stiffness and the Berry phases are by finite differences on a shifted 2×2×2 k-mesh, and in HSE06 on those four points.", "definitions": "Permittivities are relative and at fixed strain, stiffnesses are at fixed field, and piezoelectric constants are the proper ones. All are those of one domain, with no part from moving walls, hopping defects or a change of phase. Axis 3 is c, from a cation to the anion that it bonds along c, and the tensors are averaged about it. d33f = e33/C33 and e31f = e31 − e33·C13/C33 are a clamped film's, kt² = e33²/(e33² + ε₀·ε33·C33), and the sound speed is the longitudinal one at open circuit. The effective polar frequency is that at which one vibration with all the Born charges' strength would give the ions' part of the permittivity. The shifts are means along axis 3, for a field or a strain along it, and linearity is tested only there. Coordinations are Hoppe's effective ones.", "known_errors": ["Mean errors of r²SCAN+rVV10 against measurements at room temperature, with marks that were set beforehand: undoped wurtzites' stiffness, 5% on 15 values (mark 10%); undoped wurtzites' piezoelectric constants, 17% on 6 values (mark 20%); undoped wurtzites' static permittivity, 8% on 5 values (mark 15%); d33 in wurtzite alloys other than AlScN, 57% on 4 values (mark 30%), which misses; their gain in d33, 37% on 6 changes with doping (mark 50%); wurtzites' optical permittivity, 12% on 11 values (mark 10%) and 37% on 5 changes with doping (mark 50%), which misses.", "For GaN alone, the sizes were off by these amounts: static permittivity +0 to +1% (2 values); stiffness −2 to +5% (5 values); optical permittivity +1% (1 value).", "Most alloys' measured values are films' or resonators', and laboratories differ by up to about half, so that error may not all be the method's. Strained films, GaN's piezoelectric constants and hosts other than AlN, GaN and ZnO weren't checked against measurements.", "Against denser k-meshes, in three alloys, the semilocal permittivities, stiffnesses and e33 moved by 0.2% at most, and the shears' e by under 2%.", "In 8 polar cells VASP, along our DFT code's patterns of shifts, differed on average by 12.6% in the ions' part of ε33, 1.2% in e33 and 0.3% in C33.", "In 12 nitride alloys, the standard deviation between two or three quasi-random arrangements was 0 to 8% in e33, 1 to 12% in d33f and 0 to 5% in ε33."], "phases": {"wurtzite": {"static_permittivity_33": {"r²SCAN+rVV10": 11.88, "r²SCAN": 11.96, "PBEsol": 12.54, "LDA": 12.08, "HSE06": 11.62}, "static_permittivity_11": {"r²SCAN+rVV10": 10.15, "r²SCAN": 10.22, "PBEsol": 10.72, "LDA": 10.36, "HSE06": 9.85}, "optical_permittivity_33": {"r²SCAN+rVV10": 5.78, "r²SCAN": 5.77, "PBEsol": 6.31, "LDA": 6.14, "HSE06": 5.43}, "optical_permittivity_11": {"r²SCAN+rVV10": 5.65, "r²SCAN": 5.63, "PBEsol": 6.15, "LDA": 6.0, "HSE06": 5.3}, "e33_C_per_m2": {"r²SCAN+rVV10": 1.31, "r²SCAN": 1.24, "PBEsol": 1.27, "LDA": 1.34, "HSE06": 1.28}, "e31_C_per_m2": {"r²SCAN+rVV10": -0.54, "r²SCAN": -0.51, "PBEsol": -0.52, "LDA": -0.55, "HSE06": -0.52}, "e15_C_per_m2": {"r²SCAN+rVV10": -0.32, "r²SCAN": -0.29, "PBEsol": -0.3, "LDA": -0.32, "HSE06": -0.3}, "d33_pm_per_V": {"r²SCAN+rVV10": 7.0, "r²SCAN": 6.5, "PBEsol": 7.2, "LDA": 7.2, "HSE06": 6.7}, "d31_pm_per_V": {"r²SCAN+rVV10": -3.1, "r²SCAN": -2.9, "PBEsol": -3.2, "LDA": -3.2, "HSE06": -2.9}, "d15_pm_per_V": {"r²SCAN+rVV10": -4.0, "r²SCAN": -3.6, "PBEsol": -4.0, "LDA": -4.1, "HSE06": -3.5}, "d33f_pm_per_V": {"r²SCAN+rVV10": 4.51, "r²SCAN": 4.28, "PBEsol": 4.62, "LDA": 4.58, "HSE06": 4.41}, "e31f_C_per_m2": {"r²SCAN+rVV10": -1.06, "r²SCAN": -0.99, "PBEsol": -1.03, "LDA": -1.1, "HSE06": -1.01}, "thickness_coupling_kt2_percent": {"r²SCAN+rVV10": 5.3, "r²SCAN": 4.8, "PBEsol": 5.0, "LDA": 5.4, "HSE06": 5.2}, "C33_GPa": {"r²SCAN+rVV10": 291, "r²SCAN": 289, "PBEsol": 275, "LDA": 293, "HSE06": 291}, "C11_GPa": {"r²SCAN+rVV10": 299, "r²SCAN": 296, "PBEsol": 283, "LDA": 301, "HSE06": 301}, "C12_GPa": {"r²SCAN+rVV10": 136, "r²SCAN": 131, "PBEsol": 128, "LDA": 139, "HSE06": 132}, "C13_GPa": {"r²SCAN+rVV10": 116, "r²SCAN": 112, "PBEsol": 110, "LDA": 120, "HSE06": 113}, "C44_GPa": {"r²SCAN+rVV10": 80, "r²SCAN": 80, "PBEsol": 75, "LDA": 79, "HSE06": 83}, "sound_speed_along_c_km_per_s": {"r²SCAN+rVV10": 6.67, "r²SCAN": 6.65, "PBEsol": 6.49, "LDA": 6.61, "HSE06": 6.68}, "gap_eV": {"r²SCAN+rVV10": 2.39, "r²SCAN": 2.39, "PBEsol": 1.94, "LDA": 2.17, "HSE06": 3.16}, "lattice_constants_A": {"r²SCAN+rVV10": [3.271, 5.232], "r²SCAN": [3.278, 5.245], "PBEsol": [3.275, 5.24], "LDA": [3.244, 5.192], "HSE06": [3.281, 5.24]}, "what_explains_them_in_r²SCAN+rVV10": {"c_over_a": 1.599, "mean_u": 0.3816, "least_and_most_buckling_of_a_column_A": [0.36, 0.7], "volume_per_cation_site_A3": 24.24, "density_g_per_cm3": 6.916, "by_element": {"Ga": {"coordination": 4.0, "bond_A": 1.957, "bader_charge_e": 1.64, "born_charge_11_33_e": [2.67, 2.77], "shift_against_N_pm_per_MV_per_cm": 0.25, "shift_against_N_pm_per_percent_of_strain": 0.78}, "Yb": {"coordination": 4.0, "bond_A": 2.174, "bader_charge_e": 1.94, "born_charge_11_33_e": [2.93, 3.27], "shift_against_N_pm_per_MV_per_cm": 0.42, "shift_against_N_pm_per_percent_of_strain": 2.72}, "N": {"coordination": 3.8, "bond_A": 1.976, "bader_charge_e": -1.69, "born_charge_11_33_e": [-2.71, -2.86]}}, "largest_shear_stress_that_the_held_shape_leaves_GPa": 0.2, "effective_polar_frequency_11_33_per_cm": [528, 478], "ions'_part_of_the_permittivity_33": {"linear": 6.1, "between fields of ±1 MV/cm": 6.1}, "with_the_ions_clamped": {"e33_C_per_m2": -0.85, "C33_GPa": 398}, "ions'_part_of_e33_C_per_m2": {"linear": 2.16, "between strains of ±0.5%": 2.16}}}}, "changes": {"from": "GaN, stress-free", "the wurtzite phase's static permittivity along c": {"r²SCAN+rVV10": 1.34, "r²SCAN": 1.33, "PBEsol": 1.35, "LDA": 1.38, "HSE06": 1.34, "methods_agree_on_the_sign": "yes"}, "the wurtzite phase's e33, in C/m²": {"r²SCAN+rVV10": 0.52, "r²SCAN": 0.51, "PBEsol": 0.52, "LDA": 0.53, "HSE06": 0.51, "methods_agree_on_the_sign": "yes"}, "the wurtzite phase's d33 with its plane clamped, in pm/V": {"r²SCAN+rVV10": 2.55, "r²SCAN": 2.46, "PBEsol": 2.66, "LDA": 2.6, "HSE06": 2.49, "methods_agree_on_the_sign": "yes"}, "the wurtzite phase's thickness coupling kt², in %": {"r²SCAN+rVV10": 3.7, "r²SCAN": 3.4, "PBEsol": 3.5, "LDA": 3.7, "HSE06": 3.6, "methods_agree_on_the_sign": "yes"}, "the wurtzite phase's C33, in GPa": {"r²SCAN+rVV10": -113, "r²SCAN": -110, "PBEsol": -107, "LDA": -116, "HSE06": -110, "methods_agree_on_the_sign": "yes"}}, "r²SCAN+rVV10_structure_of_the_wurtzite_phase": {"cell_A": [[9.813, 0.0, 0.0], [0.0, 11.331, 0.0], [0.0, 0.0, 10.463]], "fractional_positions": {"Ga": "0.0018 0.0008 0.0000; 0.1635 0.2473 0.9986; 0.9983 0.1629 0.2497; 0.1613 0.4089 0.2483; 0.9939 0.0001 0.5005; 0.1580 0.2500 0.5000; 0.9978 0.1668 0.7497; 0.1631 0.4113 0.7522; 0.0070 0.5033 0.9971; 0.1578 0.7553 0.0023; 0.0026 0.6733 0.2508; 0.1581 0.9234 0.2484; 0.9950 0.4995 0.5057; 0.1570 0.7554 0.5002; 0.9971 0.6676 0.7489; 0.1588 0.9210 0.7529; 0.3285 0.9994 0.0024; 0.4991 0.2510 0.0043; 0.3296 0.1726 0.2464; 0.5064 0.4034 0.2519; 0.5053 0.2444 0.4964; 0.3298 0.1603 0.7527; 0.3302 0.4906 0.0131; 0.4990 0.7523 0.9990; 0.5036 0.9252 0.2527; 0.5073 0.7531 0.5060; 0.4991 0.9191 0.7493; 0.8343 0.2510 0.9962; 0.6700 0.1612 0.2541; 0.6742 0.9976 0.5026; 0.8338 0.2497 0.5045; 0.6691 0.1648 0.7457; 0.8395 0.4186 0.7540; 0.6643 0.4995 0.9991; 0.8423 0.7498 0.9977; 0.8386 0.9194 0.2530; 0.6756 0.5001 0.5090; 0.8350 0.7495 0.5049; 0.6748 0.6719 0.7524; 0.8403 0.9150 0.7480", "Yb": "0.3316 0.0030 0.4917; 0.5040 0.4060 0.7479; 0.3276 0.6717 0.2338; 0.3293 0.4949 0.4824; 0.3279 0.6707 0.7557; 0.6679 0.0012 0.9930; 0.8414 0.4135 0.2463; 0.6693 0.6724 0.2485", "N": "0.9978 0.0040 0.1870; 0.1599 0.2465 0.1855; 0.9957 0.1640 0.4391; 0.1392 0.4070 0.4326; 0.9980 0.0046 0.6879; 0.1644 0.2462 0.6899; 0.9986 0.1657 0.9369; 0.1669 0.4125 0.9409; 0.0206 0.5137 0.1813; 0.1485 0.7670 0.1846; 0.9973 0.6637 0.4399; 0.1464 0.9141 0.4329; 0.0028 0.5004 0.6939; 0.1475 0.7616 0.6862; 0.0030 0.6654 0.9351; 0.1650 0.9189 0.9409; 0.3308 0.0046 0.1961; 0.5037 0.2404 0.1908; 0.3298 0.1885 0.4312; 0.5240 0.4073 0.4421; 0.3276 0.9962 0.6995; 0.4976 0.2241 0.6802; 0.3327 0.1666 0.9423; 0.4954 0.4167 0.9544; 0.3349 0.4771 0.2049; 0.5017 0.7724 0.1801; 0.3325 0.6859 0.4488; 0.5185 0.9126 0.4386; 0.3204 0.4918 0.6886; 0.5153 0.7572 0.6917; 0.3281 0.6612 0.9715; 0.4821 0.9109 0.9339; 0.6712 0.9996 0.2006; 0.8329 0.2327 0.1820; 0.6722 0.1625 0.4421; 0.8339 0.4152 0.4543; 0.6718 0.9981 0.6955; 0.8336 0.2521 0.6920; 0.6650 0.1856 0.9305; 0.8375 0.4195 0.9453; 0.6547 0.4929 0.1825; 0.8496 0.7603 0.1830; 0.6695 0.6645 0.4559; 0.8347 0.9134 0.4419; 0.6832 0.5085 0.6956; 0.8369 0.7518 0.6910; 0.6687 0.6686 0.9438; 0.8510 0.9094 0.9327"}}, "run_times": ["one phase's search with PET-MAD, and its r²SCAN+rVV10 relaxations in our DFT code, 2 runs (96 atoms): 143 to 144 s each on 8 vCPUs (AMD EPYC).", "r²SCAN+rVV10 relaxations and responses to fields and strains, for 1 phase, in our DFT code (96 atoms): 112 s on one H200.", "the phases relaxed again in r²SCAN, in our DFT code, with steps from PET-MAD (96 atoms): 96 s on 8 vCPUs (AMD EPYC).", "r²SCAN relaxations and responses to fields and strains, for 1 phase, in our DFT code (96 atoms): 74 s on one H200.", "the phases relaxed again in PBEsol, in our DFT code, with steps from PET-MAD (96 atoms): 50 s on 8 vCPUs (AMD EPYC).", "PBEsol relaxations and responses to fields and strains, for 1 phase, in our DFT code (96 atoms): 75 s on one H200.", "the phases relaxed again in LDA, in our DFT code, with steps from PET-MAD (96 atoms): 50 s on 8 vCPUs (AMD EPYC).", "LDA relaxations and responses to fields and strains, for 1 phase, in our DFT code (96 atoms): 56 s on one H200.", "HSE06 relaxations and responses to fields and strains, for 1 phase, in our DFT code (96 atoms): 214 s on one H200."]}